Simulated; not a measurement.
{"formula": "PrRuSi", "space_group": "P4/nmm", "property": "Mössbauer parameters", "of": {"nucleus": "99Ru"}, "method": {"name": "r²SCAN", "program": "our DFT code", "known_error": "In our tests its isomer shifts missed 11 measured ones by 0.06 mm/s on average, of a range of 1.9."}, "notes": ["The parameters are for atoms at rest. Velocities are for the γ ray of 89.4 keV. The coupling is eQVzz, for the excited level's tabulated quadrupole moment Q of +231 mb (Stone, IAEA, INDC(NDS)-0833, 2021).", "The isomer shift is against Ru metal, from the density at the nucleus by a straight line that is fitted to the measured shifts of 11 sites. Four of those are complex ions, which we calculated in salts of our own choice. We haven't compared this nucleus's calculated couplings with measured ones. Any hyperfine field from the 4f moments of Pr is left out.", "The remaining notes are on the crystal's structure and ground state.", "Pr is calculated as trivalent, with its 4f electrons held in the core, so their moment and levels are left out. Its PAW file is pslibrary's, regenerated with an added f projector that was set by agreement with VASP."], "structure": {"origin_choice": 2, "cell": {"a": 4.221, "c": 7.083}, "sites": [["Pr", "2c", 0.25, 0.25, 0.3181], ["Ru", "2a", 0.75, 0.25, 0], ["Si", "2c", 0.25, 0.25, 0.8338]], "relaxed_in": "r²SCAN", "starting_structure": "a measured one from the Crystallography Open Database"}, "values": {"sites": {"Ru": {"isomer_shift_mm_per_s": -0.26, "quadrupole_coupling_mm_per_s": 0.41, "Vzz_1e21_V_per_m2": 5.23, "asymmetry": 0, "Vzz_axis": "along c"}}}, "ground_state": {"method": "r²SCAN", "program": "our DFT code", "energy_above_hull_meV_per_atom": 0, "magnetic_order_without_4f_moments": "none"}, "notes_on_the_results": {"notes": ["By Löwdin's projections, Ru's d orbitals hold 7.50 electrons, and dxy + dx²−y² − (dxz + dyz)/2 − dz² is −0.21, with z along the axis of Vzz. These counts move charge from anions to cations, so they compare only between sites with like neighbours, and to about 0.03 electron. A positive imbalance makes Vzz more positive, but uneven p orbitals, which aren't counted, often outweigh it."]}, "run_times": {"this_property": ["Our DFT code, r²SCAN single point with electric field gradients (6 atoms, 3,150 k-points): 9 s on 16 vCPUs (AMD EPYC).", "Our DFT code, r²SCAN single point with electric field gradients (6 atoms, 1,452 k-points): 19 s on 4 vCPUs (AMD EPYC).", "Our DFT code, r²SCAN single point (6 atoms, 720 k-points): 14 s on 4 vCPUs (AMD EPYC).", "Together these used 4.6 vCPU-minutes."]}}